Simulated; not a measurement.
{"formula": "InF3", "space_group": "R-3c", "property": "relaxed structure and ground state", "method": {"name": "B3LYP", "program": "dft", "in_general": "The crystal is relaxed with density functional theory in a plane-wave PAW code, using B3LYP, a hybrid functional that was fitted to molecules, with a fifth of exact exchange, with spin. DFT starts from a learned potential's guess (PET-MAD or PET-OMat) where that lies near the starting structure, and from the starting structure too where the guess goes far. A few collinear magnetic orders are tried wherever a moment survives, and the relaxation keeps the starting symmetry unless such an order lowers it. All this is at 0 K, for perfectly ordered crystals, without zero-point energy, spin–orbit coupling, a Hubbard U or long-range dispersion forces. Here r²SCAN relaxes each crystal first and searches its magnetic orders. B3LYP then relaxes it again on a coarser k-mesh, and its energy is corrected to the usual mesh by the change that r²SCAN shows between the two. In HSE06, where we tested it, that leaves an error of about 2 meV per atom in an insulator, and up to 20 in a metal. Where both functionals give a crystal no moments and a gap of over 0.15 eV, and r²SCAN shows that the coarser mesh displaces its structure, that is corrected in the same way."}, "structure": {"cell": {"a": 5.687, "c": 14.49}, "sites": [["In", "6b", 0, 0, 0], ["F", "18e", 0.4203, 0, 0.25]], "relaxed_in": "B3LYP", "starting_structure": "a measured one from the Crystallography Open Database", "before_relaxation": {"space_group": "R-3c", "cell": {"a": 5.41, "c": 14.377}, "sites": [["In", "6b", 0, 0, 0], ["F", "18e", 0.3916, 0, 0.25]]}}, "values": {"volume_Å3_per_atom": 16.91, "density_g_per_cm3": 4.22, "formation_energy_eV_per_atom": -2.727, "band_gap_eV": 6.34, "least_direct_gap_eV": 6.34, "magnetic_order": "none"}, "measured": ["Measured at an unlisted temperature: a = 5.410 Å and c = 14.377 Å (Hoppe and Kissel, Journal of Fluorine Chemistry 24, 327, 1984; COD 1535574). The relaxed volume is 11.4% larger. In the measured cell, the relaxed fractional coordinates put every atom within 0.16 Å of its measured place."], "notes_on_the_results": {"notes": ["Relaxed InF₃: space group R-3c, 8 atoms in the primitive cell, 16.91 Å³ per atom, 4.22 g/cm³", "Neighbours: In has 6 F at 2.09 Å [InF₆ octahedron]. F has 2 In at 2.09 Å (155° apart).", "DFT ends in this structure both from the starting structure and from a learned potential's guess.", "Formation energy: −2.727 eV per atom, from tetragonal In (space group I4/mmm) and F₂ molecules.", "Magnetism: no moments.", "r²SCAN had relaxed the crystal to 14.78 Å³ per atom.", "Band gap (B3LYP): 6.34 eV, direct, at Γ. The valence bands are as high at the zone-boundary point k = (0, 0.5, 1), to within 0.01 eV. On this structure r²SCAN's gap is 4.90 eV, and direct. Here k is in the reciprocal axes of the conventional cell."]}, "run_times": {"this_calculation": ["r²SCAN single point, 5 runs (8 atoms): from 2 s (3×3×3 k-mesh) to 13 s (108 k-points, spin-polarised) on 4 vCPUs, summing to 35 s.", "r²SCAN relaxation, 2 runs (8 atoms, 7 steps): 17 s (4×4×4 k-mesh) and 18 s (108 k-points) on 4 vCPUs (Intel Xeon).", "B3LYP relaxation, 2 runs (8 atoms, 3×3×3 k-mesh): 9 s (2 steps) and 34 s (7 steps) on 16 vCPUs (AMD EPYC).", "r²SCAN single point with band energies, 2 runs (8 atoms, 4×4×4 k-mesh): 2 s (bands at 9 k-points) and 4 s (bands at 60 k-points) on 4 vCPUs (AMD EPYC).", "B3LYP single point with band energies (8 atoms, 50 k-points, bands at 1 k-point): 14 s on 16 vCPUs (Intel Xeon).", "Together these used 20 vCPU-minutes."]}}